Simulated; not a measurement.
{"formula": "C9H10CoO9", "space_group": "P-1", "property": "effective masses", "method": {"name": "r²SCAN+U+rVV10 without spin–orbit coupling or phonons, as the bare bands' conductivity masses, averaged over each edge's carriers at 300 K", "program": "The DFT code and BoltzTraP2 26.3.1"}, "notes": ["A carrier's mass is the harmonic mean over directions.", "The distance to the next band is the least at one k-point, among the states within 0.1 eV of the edge.", "A density-of-states mass is that of one band with both spins which would hold as many carriers.", "The moments are held in their order, which a real crystal may have lost at 300 K. Another order, even of nearly the same energy, can halve or double a heavy mass.", "Values are capped at 50 mₑ. A heavier mass is only rough, and the interpolation's noise can make it far too light.", "These masses can depend strongly on the U, and with the same U two codes differed by a quarter in one of our tests. Real carriers in such a crystal may hop as small polarons, which are left out.", "Coordinates of k are in the reciprocal axes of the conventional cell.", "The remaining notes are on the crystal's structure and ground state.", "In our tests on oxides, the gap in r²SCAN with a U missed measured ones by 0.5 eV on average, and was about as often too wide as too narrow.", "r²SCAN+U+rVV10 can choose the wrong magnetic order, or give one to a crystal that really has none."], "caution": "Some of these results are doubtful; see the notes after them.", "values": {"electron_mass_mₑ": 3.3, "electron_masses_by_direction_mₑ": {"at 9° from the normal to the ab plane": 1.9, "at 10° from [110]": 4.0, "at 11° from [1−10]": 7.7}, "electron_mass_within_layers_mₑ": 5.1, "electron_density_of_states_mass_mₑ": 2.3, "effective_density_of_conduction_states_at_300_K_per_cm3": 8.6e+19, "conduction_bottom_at": "zone-boundary point k = (0, 0.5, 0.5)", "distance_to_the_next_conduction_band_of_its_spin_eV": 0.15, "distance_to_the_conduction_bottom_of_the_other_spin_eV": 0.1, "hole_mass_mₑ": 22, "hole_masses_by_direction_mₑ": {"at 2° from [1−10]": 8.1, "at 6° from [101]": "over 50", "at 25° from [11−1]": "over 50"}, "hole_mass_within_layers_mₑ": 16, "hole_density_of_states_mass_mₑ": 8.8, "effective_density_of_valence_states_at_300_K_per_cm3": 6.6e+20, "valence_top_at": "zone-boundary point k = (0, 0, 0.5)", "distance_to_the_next_valence_band_of_its_spin_eV": 0.28, "distance_to_the_valence_top_of_the_other_spin_eV": 0.29}, "structure": {"cell": {"a": 6.81, "b": 7.143, "c": 12.407, "alpha": 76.38, "beta": 88.75, "gamma": 65.26}, "sites": [["Co", "1a", 0, 0, 0], ["Co", "1e", 0.5, 0.5, 0], ["H", "2i", -0.0169, 0.3079, 0.6322], ["H", "2i", 0.0185, 0.3311, 0.2315], ["H", "2i", 0.0756, 0.0921, 0.2269], ["H", "2i", 0.0966, 0.6155, 0.0382], ["H", "2i", 0.1138, 0.6844, 0.9016], ["H", "2i", 0.1628, 0.2915, 0.4558], ["H", "2i", 0.168, 0.7847, 0.6459], ["H", "2i", 0.2489, 0.8078, 0.3744], ["H", "2i", 0.4333, 0.8654, 0.8832], ["H", "2i", 0.4628, 0.2832, 0.1981], ["C", "2i", 0.1532, 0.2594, 0.8327], ["C", "2i", 0.1515, 0.282, 0.6303], ["C", "2i", 0.251, 0.2742, 0.5318], ["C", "2i", 0.2661, 0.2599, 0.7275], ["C", "2i", 0.3999, 0.7809, 0.1705], ["C", "2i", 0.4165, 0.7839, 0.3723], ["C", "2i", 0.4358, 0.7512, 0.5784], ["C", "2i", 0.4667, 0.2443, 0.5298], ["C", "2i", 0.4844, 0.2251, 0.7266], ["O", "2i", -0.0037, 0.4258, 0.8422], ["O", "2i", 0.0358, 0.7796, 0.7555], ["O", "2i", 0.1585, 0.687, 0.976], ["O", "2i", 0.1976, 0.899, 0.1515], ["O", "2i", 0.2169, 0.0812, 0.904], ["O", "2i", 0.2296, 0.787, 0.5713], ["O", "2i", 0.4533, 0.2741, 0.1209], ["O", "2i", 0.4571, 0.2854, 0.335], ["O", "2i", 0.4836, 0.3364, 0.888]], "relaxed_in": "r²SCAN+U+rVV10 (U = 2.3 eV on Co)", "starting_structure": "a measured one from the Crystallography Open Database"}, "ground_state": {"method": "r²SCAN+U+rVV10", "program": "dft", "energy_above_hull_meV_per_atom": 111, "magnetic_order": "ferrimagnetic"}, "notes_on_the_results": {"notes": ["Holes, whose edge lies at the zone-boundary point k = (0, 0, 0.5): 8.10 mₑ at 2° from [1−10], 100 at 6° from [101] and 430 at 25° from [11−1], with a harmonic mean of 22.2. Within the layers the mass runs from 8.11 mₑ along [1−10] to 260 at 4° from [110], with a harmonic mean of 15.7, or 14.0 with the heavier counted as 50. Their density-of-states mass, that of one band with both spins which would hold as many carriers as all their valleys do, is 8.84 mₑ. At the edge's own wavevector, the next band of its spin lies 0.35 eV lower. Among the states within 0.1 eV of the edge, that vertical distance falls to about 0.28 eV. The other spin's edge lies about 0.29 eV lower.", "HSE06 puts the valence top at zone-boundary point k = (0.5, 0.5, 0), so the holes' masses may differ from these.", "The remaining notes are on the crystal's structure and ground state.", "Its opposed Co moments are equal, as in an antiferromagnet, and it counts as ferrimagnetic only because no symmetry relates their sites."], "on_the_method": {"known_error": "We have no test on magnets or on bands as narrow as its electrons' and holes', whose masses depend strongly on the functional and the U, and whose real carriers often hop as small polarons."}}, "run_times": {"this_property": ["r²SCAN+U+rVV10 single point with band energies, 5 runs (58 atoms, 80 k-points, spin-polarised): from 98 s (bands at 257 k-points) to 4.8 min (bands at 320 k-points) on 16 vCPUs, summing to 15 min.", "BoltzTraP2, band interpolation and Boltzmann transport (58 atoms, 10 bands, 566 irreducible k-points): 8 s on 4 vCPUs (AMD EPYC).", "Together these used 3.9 vCPU-hours."]}}